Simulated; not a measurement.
{"formula": "FeGeOS", "space_group": "Pca2_1", "property": "lattice thermal conductivity", "of": {"temperature_K": 600}, "method": {"name": "the phonons' Boltzmann equation with three-phonon, four-phonon and isotope scattering but none by spins, and wave-like tunnelling between branches, on forces from r²SCAN", "program": "The DFT code, phono3py 4.13 and FourPhonon 1.3, with our own scripts for the force constants", "known_error": "In our tests near 300 K, some in PBEsol, crystals that were too anharmonic for this method or had imaginary modes came out at 0.3 to 4 times the measured value."}, "notes": ["The crystal is taken as perfectly ordered, and any mixing of its elements on one kind of site, as in a solid solution, would usually lower the conductivity, and greatly if their masses differ widely.", "Wavevectors q are in the reciprocal axes of the conventional cell.", "The remaining notes are on the crystal's structure and ground state.", "r²SCAN can choose the wrong magnetic order, or give one to a crystal that really has none."], "caution": "Some of these results are doubtful; see the notes after them.", "structure": {"cell": {"a": 7.645, "b": 6.8, "c": 5.331}, "sites": [["Fe", "4a", 0.0912, 0.1419, 0], ["Ge", "4a", 0.1106, 0.6209, 0.1099], ["O", "4a", 0.032, 0.4106, 0.9079], ["S", "4a", 0.097, 0.1292, 0.4456]], "relaxed_in": "r²SCAN", "starting_structure": "a calculated one from the Open Quantum Materials Database"}, "values": {"conductivity_W_per_m_K": null}, "ground_state": {"method": "r²SCAN", "program": "dft", "energy_above_hull_meV_per_atom": 203, "magnetic_order": "antiferromagnetic"}, "notes_on_the_results": {"notes": ["The conductivity isn't settled, since in displacements as large as thermal motion's at 600 K the cubic forces are 31.3% of the harmonic ones, and we trust force constants of the lattice at rest only up to 30%. The fitted force constants give no imaginary phonon.", "Its phonons' widths are on average 8.5% of their frequencies, where we trust this perturbation theory only up to 8%. The solution itself came to 1.17 W/(m K), as a mean over directions. That and the figures below may be far off, and count as no values. In our tests, crystals that were too anharmonic mostly came out at 0.4 to 0.9 times their measured conductivities, but CuI at 4 times. The force constants were fitted to the forces in 46 randomly displaced supercells, with Born charges found by perturbation theory with PBEsol+U, on the crystal as relaxed in that, with a U of 3.5 eV on Fe.", "By direction, the solution came to 0.83 W/(m K) along a, 1.29 along b and 1.40 along c.", "The forces are those of the antiferromagnetic state that was calculated, at 0 K. Its spins then have less symmetry than the crystal, so the fit averages the force constants over their domains, and misses the harmonic forces by 0.6%. Heat that the spins carry is left out, and so is their scattering of phonons. That scattering would lower the lattice's part, above all where the spins are disordered. In our test at 300 K, MnF₂, MnO and MnTe, and NiO and Fe₂O₃ with a U, came out at 0.7 to 1.4 times their measured conductivities, but Cr₂O₃ at 3.4 times.", "The heat capacity is 2.31 MJ/(m³ K). In displacements as large as classical thermal motion's, the cubic forces are 31% of the harmonic ones. The strongest bonds set that figure, which says little of a loosely held atom. Over all the modes, most of which carry little heat, the phonons' widths are on average 8.5% of their frequencies. Four-phonon collisions make 23% of the scattering of those that carry the heat.", "Half of the heat is carried by phonons below 37 cm⁻¹, and nine tenths below 143, in a spectrum that reaches 653 and whose widest gap runs from 337 to 406. Half is carried by free paths of over 8.2 nm, in modes that hold 0.77% of the heat capacity. Half is carried by phonons that are faster than 2.0 km/s, and half by those that live longer than 4.2 ps. These medians follow whichever modes still carry the heat, so more scattering can raise them.", "By frequency, in steps of 25 cm⁻¹ from zero, the shares of the heat are 24, 39, 11, 6, 8, 2, 2, 1, 1 and 1%, with 5% above 250. By branch, counted from the lowest at each wavevector, the first 6 carry 18, 26, 21, 5, 4 and 1%, and the other 42 together 26%.", "These are the 8 modes with the largest shares of the heat on this mesh of 441 wavevectors, each with its number of equivalent wavevectors, its frequency, speed and lifetime, and their joint share: branch 3 at q = (0, 1/7, 0), ×2, 34 cm⁻¹, 4.5 km/s, 12 ps, 3.9%; branch 3 at q = (0, 0, 1/9), ×2, 30 cm⁻¹, 4.1 km/s, 13 ps, 3.6%; branch 3 at q = (0, 1/7, 1/9), ×4, 44 cm⁻¹, 4.1 km/s, 6.4 ps, 3.0%; branch 2 at q = (0, 0, 1/9), ×2, 16 cm⁻¹, 2.3 km/s, 35 ps, 2.9%; branch 3 at q = (1/7, 0, 0), ×2, 23 cm⁻¹, 3.6 km/s, 16 ps, 2.8%; branch 2 at q = (0, 1/7, 0), ×2, 17 cm⁻¹, 2.5 km/s, 26 ps, 2.6%; branch 1 at q = (1/7, 1/7, 0), ×4, 19 cm⁻¹, 2.2 km/s, 18 ps, 2.3%; branch 2 at q = (1/7, 0, 1/9), ×4, 18 cm⁻¹, 2.1 km/s, 20 ps, 2.2%. The modes nearest Γ also stand for the longer waves that the mesh misses, so their shares, and those of the lowest frequencies, depend on the mesh. The four-phonon rates are sampled at random, so the lifetime and share of a mode that is scattered mostly that way can be far off.", "It would be 25% higher without four-phonon scattering, the same with one isotope of each element, and the same by relaxation times, which treat every collision as resisting the flow. Tunnelling between modes gives 30% of it, or 0.35 W/(m K), which is left out of the shares of the heat above. Our own correction for the longest sound waves, which phono3py's mesh samples poorly, gives 11% of the conductivity. In grains of 100 nm, whose walls scatter every phonon, it is 1.04 W/(m K), or 89% as much. That includes 0.35 W/(m K) of tunnelling, which was calculated again with the walls' scattering added to the modes' widths. Of the heat in those grains, tunnelling aside, half is carried below 44 cm⁻¹ and nine tenths below 166, and the lowest three branches carry 58%. With tunnelling, the conductivity within such a grain is 0.72 W/(m K) along a, 1.15 along b and 1.24 along c. Tunnelling isn't calculated again for the mean values without four-phonon scattering and with one isotope of each element, but is held at 0.35 W/(m K).", "By the fitted force constants, the lowest optical mode at Γ is 40 cm⁻¹, moving the atoms mostly along b, with 57% of its kinetic energy on Ge and 24% on Fe; and the lowest mode of the waves that double the cell, at q = (1/2, 0, 0), is 28 cm⁻¹, moving the atoms mostly along b, with 53% of its kinetic energy on Ge, 25% on Fe and 13% on S. Under 40 cm⁻¹ the fit can be off by tens of cm⁻¹, and can hide a weak instability. A mode can be low because its atoms are heavy, so these shares needn't show which atom is held most loosely.", "At 600 K its phonons are strongly damped. Heat then also shifts their frequencies, which is left out, and can change the value by a third or more.", "A separate calculation of its harmonic spectrum, by frozen waves, found no imaginary mode at its own wavevectors.", "The remaining notes are on the crystal's structure and ground state.", "Another structure of this formula, one from OQMD in space group P2_12_12_1, lies 35 meV per atom below the crystal.", "In its magnetic order, a distortion shifts atoms by up to 0.01 Å, which is averaged out in the structure that is given.", "Without a U, the gap in r²SCAN of a compound with moments on an open d shell can be several times too narrow."]}, "run_times": {"this_property": ["Drawing of randomly displaced supercells: 3 s on 4 vCPUs (AMD EPYC).", "r²SCAN single point, 50 runs (spin-polarised): from 2.4 min (96 atoms, 6 k-points) to 19 min (160 atoms, 9 k-points) on 16 vCPUs, summing to 4.9 h.", "PBEsol+U single point, 2 runs (32 atoms, 18 k-points, spin-polarised): 31 to 43 s each on 4 vCPUs (Intel Xeon).", "PBEsol+U single point (32 atoms, 72 k-points, spin-polarised): 85 s on 16 vCPUs (Intel Xeon).", "PBEsol+U search for the lowest filling of the orbitals (32 atoms, 8 k-points, spin-polarised, light settings): 87 s on 16 vCPUs (Intel Xeon).", "PBEsol+U relaxation (32 atoms, 18 k-points, spin-polarised, 8 steps): 98 s on 16 vCPUs (Intel Xeon).", "PBEsol+U single point with band energies, 3 runs (32 atoms, 72 k-points, spin-polarised): from 64 s (bands at 20 k-points) to 2.2 min (bands at 55 k-points) on 16 vCPUs (Intel Xeon), summing to 5.2 min.", "PBEsol+U DFPT permittivity and Born charges with their ground state, 2 runs (32 atoms, spin-polarised): 14 min (48 k-points, 128-point k-mesh for the field's response in a reduced basis) and 3.3 h (160 k-points) on 32 vCPUs (Intel Xeon).", "phono3py and FourPhonon, phonon Boltzmann transport with three-phonon scattering and randomly sampled four-phonon processes, after a fit of force constants to given forces (16 atoms, 441 three-phonon q-points): 4.0 min on 16 vCPUs (AMD EPYC).", "Together these used 197 vCPU-hours."]}}